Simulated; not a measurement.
{"formula": "Ba2Mg4Zn3In", "space_group": "P-4m2", "property": "relaxed structure and formation energy", "method": {"name": "r²SCAN", "program": "dft", "known_error": "On alloys and other crystals with few anions or none in our tests, it missed measured formation enthalpies by 0.05 eV per atom and volumes by 1.5% on average. Its competing phases and elements may have used any of our builds. Put on one zero, their energies agreed within 0.13 meV per atom in nine of ten, but about one magnetic run in fifty ended in another state."}, "notes": ["The hull is built from a list of measured and predicted phases of these elements, in the same method. Most of those were relaxed by a learned potential and then loosely by DFT, which in a few left the potential's cell as it was.", "The states at the Fermi level are averaged over about 0.1 eV.", "A label such as Mg1 counts that element's sites, in the structure's order.", "Our list of phases has no other structure of this formula, so none was compared.", "r²SCAN can give a metal moments that are too large, or that the real one lacks, and can choose the wrong order."], "caution": "Some of these results are doubtful; see the notes after them.", "values": {"formation_energy_eV_per_atom": -0.162, "energy_above_hull_meV_per_atom": 92, "cohesive_energy_eV_per_atom": 1.93, "band_gap_eV": 0.0, "states_at_fermi_level_per_eV_per_atom": 0.53, "unenhanced_sommerfeld_coefficient_mJ_per_K2_per_mol_of_atoms": 1.25, "density_g_per_cm3": 4.16, "volume_Å3_per_atom": 27.24, "magnetic_order": "ferromagnetic", "kind_of_order_is_decided_in_this_method": false, "net_moment_μB_per_formula_unit": 0.63, "dimensions_of_bonding": 3, "is_polar": false, "nearest_neighbours_Å": {"Mg–Zn": 2.75, "Mg–In": 2.9, "Ba–Zn": 3.67}, "neighbours": {"Ba": "6 Zn (2 at 3.67 and 4 at 3.84 Å), 2 In at 3.67 Å and 8 Mg (4 at 3.71 and 4 at 3.76 Å)", "Mg1 and Mg2": "4 Zn at 2.79 Å, 4 Mg at 3.51 Å and 4 Ba at 3.76 Å", "Mg3": "3 Zn (1 at 2.75 and 2 at 2.90 Å), 2 In at 2.90 Å and 4 Ba at 3.71 Å", "Zn1": "4 Mg at 2.90 Å, 4 In at 3.51 Å and 4 Ba at 3.67 Å [distorted cuboctahedron]", "Zn2": "5 Mg (1 at 2.75 and 4 at 2.79 Å) and 4 Ba at 3.84 Å", "In": "4 Mg at 2.90 Å, 4 Zn at 3.51 Å and 4 Ba at 3.67 Å"}, "lowest_mixture_of_other_formulas": [{"formula": "BaMg9Zn2", "space_group": "I4_1/amd", "share_of_atoms": 0.4, "formation_energy_eV_per_atom": -0.113, "structure_is_from": "Alexandria"}, {"formula": "BaZn5", "space_group": "Cmcm", "share_of_atoms": 0.28, "formation_energy_eV_per_atom": -0.26, "structure_is_from": "the Materials Project"}, {"formula": "BaMgIn", "space_group": "P4/nmm", "share_of_atoms": 0.24, "formation_energy_eV_per_atom": -0.439, "structure_is_from": "Alexandria"}, {"formula": "Ba2MgIn", "space_group": "Cmcm", "share_of_atoms": 0.08, "formation_energy_eV_per_atom": -0.375, "structure_is_from": "Alexandria"}], "energy_above_that_mixture_meV_per_atom": 92}, "structure": {"cell": {"a": 4.968, "c": 11.033}, "sites": [["Ba", "2g", 0, 0.5, 0.2555], ["Mg", "1a", 0, 0, 0], ["Mg", "1b", 0.5, 0.5, 0], ["Mg", "2g", 0, 0.5, 0.6359], ["Zn", "1c", 0.5, 0.5, 0.5], ["Zn", "2g", 0, 0.5, 0.8855], ["In", "1d", 0, 0, 0.5]], "relaxed_in": "r²SCAN", "before_relaxation": {"source": "a calculated one from the Alexandria database", "space_group": "P-4m2", "cell": {"a": 4.69, "c": 12.539}, "sites": [["Ba", "2g", 0, 0.5, 0.2495], ["Mg", "1a", 0, 0, 0], ["Mg", "1b", 0.5, 0.5, 0], ["Mg", "2g", 0, 0.5, 0.6346], ["Zn", "1c", 0.5, 0.5, 0.5], ["Zn", "2g", 0, 0.5, 0.864], ["In", "1d", 0, 0, 0.5]]}}, "notes_on_the_results": {"notes": ["DFT reaches this structure both by itself and after a learned potential has taken the relaxation's first steps. No distortion of lower symmetry was looked for, except any that an order of spins or orbitals brings, so the crystal may be unstable against one.", "The crystal's relaxation moved far from the starting structure.", "The formation energy is relative to bcc Ba, hcp Mg, hcp Zn and tetragonal In.", "The magnetic order is undecided, since no order with opposed spins was tried."]}, "run_times": {"relaxation_and_ground_state": ["The learned potential PET-MAD, first guess at the structure, which DFT may not use (10 atoms): 12 s on 4 vCPUs (AMD EPYC).", "r²SCAN single point, 7 runs (10 atoms): from 10 s (128 k-points, light settings) to 55 s (294 k-points, spin-polarised) on 4 vCPUs, summing to 3.6 min.", "r²SCAN relaxation, 2 runs (10 atoms, 144 k-points): 14 s (7 steps) and 24 s (spin-polarised, 5 steps) on 16 vCPUs (AMD EPYC).", "r²SCAN relaxation, 2 runs (10 atoms): 22 s (64 k-points, 5 steps) and 44 s (128 k-points, 9 steps) on 4 vCPUs (AMD EPYC).", "r²SCAN single point with band energies (10 atoms, 294 k-points, bands at 104 k-points, spin-polarised): 33 s on 16 vCPUs (AMD EPYC).", "Together these used 38 vCPU-minutes."]}}